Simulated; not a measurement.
{"formula": "MgV2O2(PO4)2", "space_group": "P1", "property": "relaxed structure and formation energy", "method": {"name": "r²SCAN+U (U = 1 eV on V)", "program": "dft", "known_error": "On oxides and halides with a U in our tests, it missed measured formation enthalpies by 0.03 eV per atom and volumes by 1% on average. Its competing phases and elements may have used any of our builds. Put on one zero, their energies agreed within 0.13 meV per atom in nine of ten, but about one magnetic run in fifty ended in another state."}, "notes": ["A learned potential took the relaxation's first steps, and DFT finished it. No distortion of lower symmetry was looked for, except any that an order of spins or orbitals brings, so the crystal may be unstable against one.", "The hull is built from a list of measured and predicted phases of these elements, in the same method. Most of those were relaxed by a learned potential and then loosely by DFT, which in a few left the potential's cell as it was.", "The energies of the metals with a U, and of O₂, F₂ and Cl₂, each have a shift that is fitted to measured formation enthalpies.", "A label such as V1 counts that element's sites, in the structure's order.", "The formation energy is relative to hcp Mg, V's fitted energy, black P (measured enthalpies usually start from red P or else from white P, which lies higher) and O₂'s fitted energy.", "The relaxed crystal is itself among the listed phases, one from the Materials Project.", "In our tests on six oxides and oxyhalides of Ti or V with one d electron, the gap in r²SCAN with a U was 0.1 to 0.7 eV too narrow in three, but about 0.8 too wide in the three whose measured gaps are only 0.1 to 0.2 eV.", "r²SCAN+U can choose the wrong magnetic order, or give one to a crystal that really has none.", "A U can give moments to a compound with one d electron that really has none, as it does the metal SrVO₃, and VO₂, whose ions really pair."], "caution": "Some of these results are doubtful; see the notes after them.", "structure": {"cell": {"a": 5.191, "b": 5.318, "c": 6.967, "alpha": 107.39, "beta": 107.39, "gamma": 97.47}, "sites": [["Mg", "1a", 0, 0, 0], ["V", "1a", 0.7465, 0.3701, 0.7959], ["V", "1a", 0.7431, 0.4009, 0.308], ["P", "1a", 0.08, 0.0162, 0.5346], ["P", "1a", 0.4232, 0.7467, 0.0335], ["O", "1a", 0.0549, 0.7128, 0.4342], ["O", "1a", 0.1155, 0.6382, 0.8826], ["O", "1a", 0.3809, 0.1558, 0.6813], ["O", "1a", 0.4276, 0.0519, 0.1293], ["O", "1a", 0.4903, 0.6052, 0.1947], ["O", "1a", 0.6312, 0.7173, 0.9126], ["O", "1a", 0.6759, 0.4284, 0.5303], ["O", "1a", 0.8449, 0.3234, 0.0402], ["O", "1a", 0.906, 0.0606, 0.6851], ["O", "1a", 0.985, 0.1319, 0.353]], "relaxed_in": "r²SCAN+U (U = 1 eV on V)", "before_relaxation": {"source": "a calculated one from the Materials Project", "space_group": "P1", "cell": {"a": 5.266, "b": 5.392, "c": 7.036, "alpha": 107.43, "beta": 107.33, "gamma": 97.18}, "sites": [["Mg", "1a", 0, 0, 0], ["V", "1a", 0.7444, 0.3701, 0.7753], ["V", "1a", 0.7476, 0.3976, 0.2874], ["P", "1a", 0.0822, 0.0138, 0.5242], ["P", "1a", 0.4226, 0.7456, 0.0245], ["O", "1a", 0.056, 0.711, 0.4263], ["O", "1a", 0.1152, 0.6412, 0.879], ["O", "1a", 0.3811, 0.1503, 0.6663], ["O", "1a", 0.4282, 0.0492, 0.1218], ["O", "1a", 0.4906, 0.6033, 0.1848], ["O", "1a", 0.6275, 0.7147, 0.902], ["O", "1a", 0.6794, 0.4259, 0.5206], ["O", "1a", 0.8391, 0.318, 0.0307], ["O", "1a", 0.9116, 0.0632, 0.6761], ["O", "1a", 0.9857, 0.1246, 0.3397]]}}, "values": {"formation_energy_eV_per_atom": -2.605, "energy_above_hull_meV_per_atom": 33, "band_gap_eV": 0.98, "gap_is_direct": false, "least_direct_gap_eV": 1.01, "density_g_per_cm3": 3.4, "volume_Å3_per_atom": 11.33, "magnetic_order": "ferromagnetic", "kind_of_order_is_decided_in_this_method": false, "net_moment_μB_per_formula_unit": 2.0, "dimensions_of_bonding": 3, "is_polar": true, "nearest_neighbours_Å": {"P–O": 1.51, "V–O": 1.66, "Mg–O": 1.97}, "neighbours": {"Mg": "6 O at 1.97 to 2.38 Å", "V1": "6 O at 1.73 to 2.04 Å [VO₆ octahedron, uneven bonds, angles 82 to 98°]", "V2": "6 O (1 at 1.66 and 5 at 1.93 to 2.07 Å) [VO₆ octahedron, uneven bonds, angles 80 to 98°]", "P1 and P2": "4 O at 1.51 to 1.56 Å", "O1, O3 and O5": "1 P at 1.51 to 1.53 Å and 1 V at 1.88 to 1.95 Å (P–O–V 133 to 163°)", "O2, O4, O6 and O9": "1 P at 1.54 to 1.56 Å, 1 V at 1.99 to 2.07 Å and 1 Mg at 2.07 to 2.23 Å", "O7": "2 V at 1.66 and 1.90 Å (151° apart)", "O8": "2 V at 1.73 and 2.03 Å and 1 Mg at 1.97 Å", "O10": "1 P at 1.55 Å, 1 V at 2.05 Å (P–O–V 133°) and 1 Mg at 2.38 Å"}, "shortest_distances_of_other_pairs_Å": {"Mg–V": 2.98, "V–V": 3.45}, "lowest_mixture_of_other_formulas": [{"formula": "V4O5(PO4)2", "space_group": "P1", "share_of_atoms": 0.633, "formation_energy_eV_per_atom": -2.478, "structure_is_from": "the Materials Project"}, {"formula": "Mg2P2O7", "space_group": "P2_1/c", "share_of_atoms": 0.367, "formation_energy_eV_per_atom": -2.866, "structure_is_from": "the Materials Project"}], "energy_above_that_mixture_meV_per_atom": 15}, "notes_on_the_results": {"notes": ["Through its 6 O, Mg shares edges with 3 V and 1 P, and corners with 1 V and 3 P. Through its 6 O, V1 shares edges with 2 Mg, and corners with 2 V (V–O–V 140 to 151°) and 4 P. Through its 6 O, V2 shares an edge with 1 Mg, and corners with 1 Mg, 2 V (V–O–V 140 to 151°) and 4 P. Through its 4 O, P1 shares corners with 2 Mg and 4 V. Through its 4 O, P2 shares an edge with 1 Mg, and corners with 1 Mg and 4 V.", "The crystal lies 33 meV per atom above another structure of this formula, one built by analogy with a form of NiV₂P₂O₁₀, in space group P2_1/c. That structure has a formation energy of −2.638 eV per atom and 11.4 Å³ per atom, and is listed with 30 atoms in its primitive cell. On its own mesh of k-points, that structure's gap is 1.8 eV in r²SCAN+U (a full calculation may find another magnetic order, and a gap that differs by about 1 eV).", "The magnetic order is undecided, since the lowest states are too close to rank with confidence.", "The gap depends on the order: in r²SCAN+U and on the same k-points, another state, with opposed spins and no net moment, has a gap that is 0.18 eV wider.", "Occupations of the d shells' natural orbitals, out of 1 for each spin, with U = 1 eV on V: V1, majority 0.99, 0.35, 0.29, 0.24, 0.21 and minority 0.31, 0.24, 0.20, 0.17, 0.10; V2, majority 0.98, 0.35, 0.27 × 2, 0.23 and minority 0.31, 0.23, 0.20, 0.19, 0.09.", "The electrons with a U may settle in several states, and this is the lowest that a search found in this cell.", "The band gap is indirect, from a point near k = (0.46, 0.48, −0.58) to the zone-boundary point k = (0, 0.5, 0). Both edges of the gap belong to the majority spin. The least direct gap within one spin lies at the zone-boundary point k = (0, 0.5, 0). Here k is in the reciprocal axes of the conventional cell."]}, "run_times": {"relaxation_and_ground_state": ["The learned potential PET-OMat, first guess at the structure, which DFT may not use (15 atoms): 10 s on 4 vCPUs (Intel Xeon).", "r²SCAN+U single point, 28 runs (spin-polarised): from 9 s (15 atoms, 72 k-points, light settings) to 57 s (30 atoms, 144 k-points) on 16 vCPUs (AMD EPYC), summing to 8.6 min.", "r²SCAN+U single point, 3 runs (15 atoms, light settings): from 13 s (72 k-points) to 15 s (45 k-points, spin-polarised) on 4 vCPUs (AMD EPYC), summing to 43 s.", "r²SCAN+U search for the lowest filling of the orbitals, 2 runs (15 atoms, 18 k-points, spin-polarised, light settings): 16 to 39 s each on 4 vCPUs (AMD EPYC).", "r²SCAN+U relaxation (15 atoms, 120 k-points, spin-polarised, 9 steps): 44 s on 16 vCPUs (AMD EPYC).", "r²SCAN+U single point with band energies, 2 runs (15 atoms, 288 k-points, spin-polarised): 28 s (bands at 37 k-points) and 56 s (bands at 390 k-points) on 16 vCPUs (AMD EPYC).", "Together these used 3.0 vCPU-hours."]}}